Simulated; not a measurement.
{"formula": "CsPaH2Br8", "space_group": "P-1", "property": "relaxed structure and formation energy", "method": {"name": "r²SCAN+rVV10", "program": "dft", "known_error": "On compounds of Pa to Cm in our tests, with or without rVV10, it missed over 50 measured formation enthalpies by 0.07 to 0.08 eV per atom and 147 volumes by 2.2% on average. Its competing phases and elements may have used any of our builds. Put on one zero, their energies agreed within 0.13 meV per atom in nine of ten, but about one magnetic run in fifty ended in another state."}, "notes": ["DFT took every step of the relaxation. No distortion of lower symmetry was looked for, except any that an order of spins or orbitals brings, so the crystal may be unstable against one.", "The values with spin–orbit coupling rest on a further run, with no atom moved. All the others leave it out. With Pa to Cm we haven't tested the coupling's effect on the formation energy against measurement, and it can differ much between functionals and between programs.", "The hull is built from a list of measured and predicted phases of these elements, in the same method. Most of those were relaxed by a learned potential and then loosely by DFT, which in a few left the potential's cell as it was.", "In our tests the cohesive energies of Th to Cm missed by up to 1 eV per atom.", "A label such as Br1 counts that element's sites, in the structure's order.", "Our list of phases has no other structure of this formula, so none was compared.", "Few compounds of Pa have been made, so a missing competing phase is likelier than usual.", "Protactinium has no stable isotope, so this crystal is radioactive.", "Where empty 5f levels set the gap, that in r²SCAN+rVV10 can be far narrower than a hybrid functional's, and we haven't tested it against measurement.", "With spin–orbit coupling a gap in r²SCAN+rVV10 is usually too narrow, so it needn't be nearer the real one than the gap without."], "caution": "Some of these results are doubtful; see the notes after them.", "structure": {"cell": {"a": 6.835, "b": 6.716, "c": 9.487, "alpha": 91.53, "beta": 61.3, "gamma": 81.43}, "sites": [["Cs", "1a", 0, 0, 0], ["Pa", "1b", 0, 0, 0.5], ["H", "2i", 0.444, 0.3956, 0.7264], ["Br", "2i", -0.0004, 0.3223, 0.6757], ["Br", "2i", 0.3215, 0.7766, 0.5525], ["Br", "2i", 0.3264, 0.1108, 0.2255], ["Br", "2i", 0.3223, 0.4511, 0.8987]], "relaxed_in": "r²SCAN+rVV10", "before_relaxation": {"source": "a calculated one from the Alexandria database", "space_group": "P-1", "cell": {"a": 7.473, "b": 7.552, "c": 10.176, "alpha": 78.25, "beta": 69.46, "gamma": 75.38}, "sites": [["Cs", "1a", 0, 0, 0], ["Pa", "1b", 0, 0, 0.5], ["H", "2i", 0.2755, 0.5792, 0.7424], ["Br", "2i", 0.2121, 0.129, 0.6155], ["Br", "2i", 0.2288, 0.6579, 0.5196], ["Br", "2i", 0.2476, 0.083, 0.236], ["Br", "2i", 0.2977, 0.5235, 0.8831]]}}, "values": {"formation_energy_eV_per_atom": -1.273, "energy_above_hull_meV_per_atom": 8, "cohesive_energy_eV_per_atom": 3.29, "band_gap_eV": 2.26, "gap_is_direct": true, "least_direct_gap_eV": 2.26, "density_g_per_cm3": 4.45, "volume_Å3_per_atom": 31.27, "magnetic_order": "none", "formation_energy_with_spin_orbit_eV_per_atom": -1.279, "band_gap_with_spin_orbit_eV": 2.09, "least_direct_gap_with_spin_orbit_eV": 2.09, "dimensions_of_bonding": 3, "is_polar": false, "nearest_neighbours_Å": {"H–Br": 1.44, "Pa–Br": 2.7, "Cs–Br": 3.81}, "neighbours": {"Cs": "12 Br at 3.81 to 3.97 Å [CsBr₁₂ cuboctahedron]", "Pa": "6 Br (2 at 2.70, 2 at 2.71 and 2 at 2.73 Å) [PaBr₆ octahedron]", "H": "1 Br at 1.44 Å, facing 1 Br at 2.47 Å (Br–H···Br 167°)", "Br1": "1 Pa at 2.70 Å and 1 Cs at 3.81 Å", "Br2": "1 H at 2.47 Å (bonded to another atom), 1 Pa at 2.73 Å and 1 Cs at 3.85 Å", "Br3": "1 Pa at 2.71 Å and 2 Cs at 3.89 and 3.97 Å", "Br4": "1 H at 1.44 Å and 2 Cs at 3.84 and 3.88 Å (Cs–Br–Cs 121°)"}, "lowest_mixture_of_other_formulas": [{"formula": "CsPaBr6", "space_group": "C2/c", "share_of_atoms": 0.667, "formation_energy_eV_per_atom": -1.789, "structure_is_by_analogy": true}, {"formula": "HBr", "space_group": "Cmc2_1", "share_of_atoms": 0.333, "formation_energy_eV_per_atom": -0.264, "structure_is_from": "the Materials Project"}], "energy_above_that_mixture_meV_per_atom": 8}, "notes_on_the_results": {"notes": ["The crystal's relaxation moved far from the starting structure.", "The crystal's strongest bonds, judged by their lengths, formed chains before its relaxation, and now form a three-dimensional network. A bond that joins them, Cs–Br, has shortened from 4.76 to 3.84 Å.", "The formation energy is relative to bcc Cs, tetragonal Pa, H₂ molecules and solid Br₂.", "No moments survive from a start with parallel spins.", "The band gap is direct, at a point near k = (0.1, −0.44, 0.59). The conduction bands are as low at the zone-boundary point k = (0.5, 0.5, 0.5), to within 0.01 eV. Here k is in the reciprocal axes of the conventional cell."]}, "run_times": {"relaxation_and_ground_state": ["The learned potential PET-MAD, first guess at the structure, which DFT may not use (12 atoms): 17 s on 4 vCPUs (AMD EPYC).", "r²SCAN+rVV10 single point, 4 runs (12 atoms): from 4 s (18 k-points, spin-polarised) to 11 s (120 k-points) on 16 vCPUs, summing to 32 s.", "r²SCAN+rVV10 single point (12 atoms, 18 k-points): 5 s on 4 vCPUs (AMD EPYC).", "r²SCAN+rVV10 relaxation, 5 runs (12 atoms): from 6 s (32 k-points, 2 steps) to 31 s (24 k-points, 14 steps) on 16 vCPUs, summing to 64 s.", "r²SCAN+rVV10 single point with band energies, 3 runs (12 atoms, 32 k-points): from 7 s (bands at 15 k-points) to 11 s (bands at 105 k-points) on 16 vCPUs, summing to 28 s.", "r²SCAN+rVV10+SOC single point with band energies, 2 runs (12 atoms, 18 k-points): 10 s (with a search for the band edges over many further k-points) and 11 s (bands at 15 k-points) on 16 vCPUs (Intel Xeon).", "Together these used 40 vCPU-minutes."]}}